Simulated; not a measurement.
{"property": "binding energies and charge levels of a defect pair", "host": "rutile TiO₂", "formula": "TiO2", "space_group": "P4_2/mnm", "defect": "Mg on a site of Ti next to Nb on a site of Ti", "symbol": "Mg_Ti–Nb_Ti", "method": "The defects' values and the gaps are calculated by DFT, and not measured. The main ones are the hybrid HSE06's, with r²SCAN's beside them where those were obtained. The program is the DFT code, a plane-wave PAW code, at 420 eV, with one mean-value k-point in each supercell. In every functional the cell is held at r²SCAN's lattice, and the host's sites and the distances between them are r²SCAN's. At each charge r²SCAN relaxed many starts in the small cell (sites, bonds made or broken, spins and random moves), and the best of those in the main cell. HSE06 then relaxed the best few at the charges that might be stable, with further starts where a carrier might settle on one atom. Charged cells have Kumagai and Oba's correction (Phys. Rev. B 89, 195205), by our own code, with the static permittivity. Band edges are the perfect crystal's in the same functional, a hybrid's from a coarse mesh plus r²SCAN's change to a fine one, and they aren't shifted to the measured gap. As a check of the size, r²SCAN's lowest structures were relaxed again in the large cell. There is no spin–orbit coupling, dispersion term or vibrational energy. Each run's spin is collinear and fixed. Open shells with no net spin were tried only on dangling bonds in a covalent crystal, or where some moments had turned over by themselves. Holes on separate anions were mostly tried only with parallel spins, so their net spin is undecided.", "known_error": "Against 60 measured levels of pairs, most of them in Si and none a deep one in an oxide, this method's HSE06 missed by 0.09 eV on average and by at most 0.42, so close levels or spins may be in the wrong order, and 14 of the 60 came out metastable or at or beyond a band's edge. Against 18 measured binding energies HSE06 missed by 0.21 eV on average and by at most 0.74, nearly always binding too strongly. Other functionals' values weren't checked against measurements. Levels in wide-gap oxides and nitrides are probably less sure, since they move with the share of exact exchange. The large cell moved about 95% of r²SCAN's levels and bindings by 0.09 eV or less, though it tends to move a layered host's further. Searching 61 defects again, with three times the random moves, found a lower state in HSE06 for 5 of them, by 0.2 to 0.5 eV, and at 7 of 183 stable charges.", "definitions": "The two parts are nearest neighbours of their kinds of site, and an interstitial lies beside its partner or on an atom beside it. A binding energy is the separate parts' energy less the pair's, so it's positive where they attract. At a fixed charge the parts share it in the cheapest way that their counted states allow, which may leave a hole (h⁺) or an electron (e⁻) to the crystal. At a given Fermi level each has its own stable charge, and electrons come and go at that level. A neutral defect is the lowest of its neutral state and its charged ones with their carriers given to the crystal, at the band's edge or self-trapped. Each charge has the lowest sites, shape and spin that were found for it, so a level may join states on unlike sites. Levels are thermodynamic. Stable charges, structures and unlabelled values are HSE06's. A level at or just beyond an edge is of a localised state, and may lie inside the real gap, above all where HSE06's is too narrow. Another functional's values are for the same charges, from its own valence band, and may lie outside its own gap. They're left out where no such state was obtained in it, or its lowest isn't counted. A state isn't counted if a carrier has over 30% of its weight spread on the far half of the atoms, so shallow, hydrogen-like levels are missing, and such a donor or acceptor shows as charged across the gap. Nor is one in which the host breaks down at an extreme charge, by joining its anions with more holes than the parts bring or by further atoms leaving their sites, though most that have a milder charge's shape do count, as do most pairs with v_O at +2. Such states weren't searched in full. A state's energy is its cell's less the perfect cell's, with its electrons exchanged at the valence band's top and no reservoir for its atoms. Its nearest atoms are in Å from its middle. An atom's moment is the spin in its share of the cell, which can be a neighbour's dangling bond's. A small v is a vacancy.", "notes_with_values_in_HSE06_unless_they_name_another_method": ["Some of these results are doubtful; see the notes after them."], "band_gap_eV": {"HSE06": 3.38, "r2SCAN": 2.22}, "binding_energies": {"at_fixed_charge": [{"reaction": "Mg_Ti(0) + Nb_Ti(+1) → Mg_Ti–Nb_Ti(+1)", "binding_eV": {"HSE06": 0.1}}, {"reaction": "Mg_Ti(-2) + Nb_Ti(+1) → Mg_Ti–Nb_Ti(-1)", "binding_eV": {"HSE06": 0.05, "r2SCAN": 0.05, "r2SCAN_in_the_large_cell": 0.06}}], "by_fermi_level_in_HSE06": [{"fermi_level": "the host's own trapped hole's", "reaction": "Mg_Ti(0) + Nb_Ti(+1) → Mg_Ti–Nb_Ti(+1)", "doubt": "Undecided, since in HSE06 it would move by -1.2 eV with the rearranged states that aren't counted.", "binding_eV": {"HSE06": 0.1}}, {"fermi_level": "mid-gap", "reaction": "Mg_Ti(-2) + Nb_Ti(+1) → Mg_Ti–Nb_Ti(-1)", "binding_eV": {"HSE06": 0.05}}, {"fermi_level": "the host's own trapped electron's", "reaction": "Mg_Ti(-2) + Nb_Ti(0) → Mg_Ti–Nb_Ti(-1) + e⁻", "binding_eV": {"HSE06": -0.07}}], "between_neutral_defects_in_HSE06": {"binding_eV": {"HSE06": 2.66}, "with_their_carriers_in_the_crystal": []}}, "stable_charges_in_HSE06": [1, -1], "charge_transition_levels": [{"transition": "(+1/-1)", "above_valence_band_eV": {"HSE06": 0.42, "r2SCAN": -0.39, "r2SCAN_in_the_large_cell": -0.29}, "below_conduction_band_in_HSE06_eV": 2.96}], "levels_of_metastable_charges_between": [{"transition": "(+1/0)", "above_valence_band_eV": {"HSE06": 0.6}, "below_conduction_band_in_HSE06_eV": 2.78}, {"transition": "(0/-1)", "above_valence_band_eV": {"HSE06": 0.25}, "below_conduction_band_in_HSE06_eV": 3.14}], "parts_alone": {"Mg_Ti": {"stable_charges_in_HSE06": [0, -2], "charge_transition_levels": [{"transition": "(0/-2)", "above_valence_band_eV": {"HSE06": 0.4}, "below_conduction_band_in_HSE06_eV": 2.99}], "levels_of_metastable_charges_between": [{"transition": "(0/-1)", "above_valence_band_eV": {"HSE06": 0.5}, "below_conduction_band_in_HSE06_eV": 2.88}, {"transition": "(-1/-2)", "above_valence_band_eV": {"HSE06": 0.29}, "below_conduction_band_in_HSE06_eV": 3.09}]}, "Nb_Ti": {"stable_charges_in_HSE06": [1, 0], "charge_transition_levels": [{"transition": "(+1/0)", "above_valence_band_eV": {"HSE06": 3.16}, "below_conduction_band_in_HSE06_eV": 0.22}]}}, "states": [{"method": "HSE06", "charge": 1, "stable_for_fermi_levels_eV": [0.0, 0.42], "net_spin_μB": 0, "structure": "One Mg lies on a 6-fold site of Ti, with 6 O at 2.02 to 2.21 Å. One Nb lies on a 6-fold site of Ti, with 6 O at 1.88 to 2.08 Å. Those two atoms are 2.91 Å apart. Of the host's other atoms, these have drawn together: O–O from 2.78 to 1.44 Å. Of the host's other atoms, these have drawn apart: O–Ti from 1.95 to 2.99 Å.", "energy_eV": {"HSE06": -1475.9}, "of_which_Kumagai_Oba_correction_eV": 0.053, "nearest_atoms": ["Mg 0.07 0.01 1.45", "Nb -0.07 -0.01 -1.45", "O 0.96 -0.89 -0.16", "O -0.96 0.95 -0.10", "O -1.47 -1.38 -1.54", "O 1.45 1.48 1.43", "O 0.94 -0.89 3.04", "O -0.91 0.95 -3.03", "O 0.90 -0.85 -3.04", "O -0.95 0.90 2.98", "O 1.40 1.47 -1.52", "O -1.21 -1.78 1.26", "O -0.90 -2.99 0.53"], "next_state_found": {"method": "HSE06", "higher_by_eV": {"HSE06": 0.05}, "net_spin_μB": 0, "structure": "One Mg lies on a 6-fold site of Ti, with 6 O at 2.02 to 2.20 Å. One Nb lies on a 6-fold site of Ti, with 6 O at 1.90 to 2.04 Å. Those two atoms are 3.46 Å apart. Of the host's other atoms, these have drawn together: O–O from 2.78 to 1.44 Å. Of the host's other atoms, these have drawn apart: O–Ti from 1.95 to 3.00 Å."}}, {"method": "HSE06", "charge": 0, "stable_for_fermi_levels_eV": null, "net_spin_μB": 1, "structure": "One Mg lies on a 6-fold site of Ti, with 6 O at 2.03 to 2.09 Å. One Nb lies on a 6-fold site of Ti, with 6 O at 1.89 to 2.03 Å. Those two atoms are 2.94 Å apart. Its largest moments, in μB, are 0.88 on O.", "energy_eV": {"HSE06": -1475.298}, "of_which_Kumagai_Oba_correction_eV": 0}, {"method": "HSE06", "charge": -1, "stable_for_fermi_levels_eV": [0.42, 3.38], "net_spin_μB": 0, "structure": "One Mg lies on a 6-fold site of Ti, with 6 O at 2.04 to 2.08 Å. One Nb lies on a 6-fold site of Ti, with 6 O at 1.88 to 2.03 Å. Those two atoms are 2.93 Å apart.", "energy_eV": {"HSE06": -1475.051}, "of_which_Kumagai_Oba_correction_eV": -0.026, "nearest_atoms": ["Mg 0.00 0.00 -1.46", "Nb 0.00 0.00 1.46", "O 0.94 -0.94 0.13", "O -0.94 0.94 0.13", "O -1.42 -1.42 1.54", "O 1.42 1.42 1.54", "O 0.90 -0.90 3.04", "O -0.90 0.91 3.04", "O -0.93 0.93 -3.02", "O 0.93 -0.92 -3.02", "O 1.46 1.46 -1.43", "O -1.45 -1.45 -1.43"], "next_state_found": {"method": "HSE06", "higher_by_eV": {"HSE06": 0.07}, "net_spin_μB": 0, "structure": "One Mg lies on a 6-fold site of Ti, with 6 O at 2.04 to 2.07 Å. One Nb lies on a 6-fold site of Ti, with 6 O at 1.87 to 2.09 Å. Those two atoms are 3.50 Å apart."}}], "search": {"charges_tried": [-3, -2, -1, 0, 1, 2], "r2SCAN_relaxations_in_the_small_cell": 299, "r2SCAN_relaxations_in_the_main_cell": 19, "HSE06_relaxations": 24}, "host_crystal": {"lattice": "relaxed in r²SCAN", "primitive_cell_Å": ["0.0000 0.0000 2.9535", "4.5969 0.0000 0.0000", "0.0000 4.5969 0.0000"], "atoms_Å": ["Ti 0.0000 0.0000 0.0000", "Ti 2.2985 2.2985 1.4767", "O 1.4004 1.4004 0.0000", "O 3.1965 3.1965 0.0000", "O 0.8980 3.6989 1.4767", "O 3.6989 0.8980 1.4767"], "static_permittivity_in_r2SCAN_xx_yy_zz": ["taken as 300, since a polar vibration is very soft", "taken as 300, since a polar vibration is very soft", "taken as 300, since a polar vibration is very soft"], "supercells": {"small": {"atoms": 78, "nearest_image_Å": 9.7}, "main": {"atoms": 144, "nearest_image_Å": 12.8, "matrix": [[3, 0, 2], [-3, 2, 0], [-3, 0, 2]], "k_point": [0.23, -0.23, 0.25]}, "large": {"atoms": 324, "nearest_image_Å": 16.4}}}, "notes_on_the_results": {"notes_with_values_in_HSE06_unless_they_name_another_method": ["This host has a very soft polar vibration, so its defects' energies depend more than most on the cell and the lattice.", "Mg_Ti–Nb_Ti(+1) has more bonds between the host's anions than at -1, so its further holes may be held by the rearranged host as much as by the defect.", "As the cell gives it, Mg_Ti would also take the charge -3 within 0.3 eV of the conduction band. That isn't counted, as those electrons may be the host's own, and so may those of any level as near to that band.", "Mg_Ti(+2) has a state in which atoms of the host have joined or left their sites to take the further holes, which isn't counted. It would lie under the less positive charges for a Fermi level below 0.59 eV.", "In HSE06 the host traps a hole by itself, 0.20 eV from the band's edge, so a further one that a defect holds no more than 0.05 eV deeper isn't counted.", "In HSE06 the host traps an electron by itself, 0.10 eV from the band's edge, so a further one that a defect holds no more than 0.05 eV deeper isn't counted."]}, "run_times": ["search of many r²SCAN relaxations, four at a time, in the small cell, 10 runs (78 atoms): 315 to 1,333 s each on 16 vCPUs (AMD EPYC).", "r²SCAN relaxation, in the main cell, 20 runs: 44 to 246 s each on 8 vCPUs (AMD EPYC).", "HSE06 band edges, in the primitive cell (6 atoms): 9 s on 32 vCPUs (AMD EPYC).", "r²SCAN band edges, in the primitive cell, 2 runs (6 atoms): 6 to 11 s each on 32 vCPUs (AMD EPYC).", "HSE06 relaxation, in the main cell, 25 runs: 6 to 20 s each on one H100.", "r²SCAN relaxation, in the large cell: 66 s on 32 vCPUs (AMD EPYC).", "r²SCAN relaxation, in the large cell, 2 runs: 7 to 9 s each on one H100."]}